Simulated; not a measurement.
{"formula": "Rb2S5", "space_group": "P2_12_12_1", "property": "band gap under pressure", "method": {"name": "r²SCAN+rVV10, from cells of slightly less and more volume with the shape and atoms relaxed, at 0 K", "program": "dft", "known_error": "In our tests of r²SCAN on nine mostly stiff crystals without moments, the gap's dE/d ln V was on average 1.0 eV from the measured one and its dE/dP 7 meV per GPa, though a soft crystal's error per GPa can be many times that."}, "notes": ["The remaining notes are on the crystal's structure and ground state.", "The gap in r²SCAN+rVV10 is typically 20 to 30% too narrow, by our tests."], "caution": "Some of these results are doubtful; see the notes after them.", "values": {"gap_slope_with_pressure_meV_per_GPa": -18.1, "gap_slope_with_log_volume_eV": 0.29, "least_direct_gap_slope_with_log_volume_eV": 0.55, "hydrostatic_bulk_modulus_GPa": 16.2}, "structure": {"cell": {"a": 6.551, "b": 6.833, "c": 17.374}, "sites": [["Rb", "4a", 0.0783, 0.2532, 0.1607], ["Rb", "4a", 0.1108, 0.4192, 0.5152], ["S", "4a", 0.05, 0.7567, 0.1574], ["S", "4a", 0.0585, 0.6121, 0.8042], ["S", "4a", 0.0711, 0.3705, 0.8771], ["S", "4a", 0.088, 0.9212, 0.5233], ["S", "4a", 0.25, 0.8285, 0.8486]], "relaxed_in": "r²SCAN+rVV10", "starting_structure": "a measured one from the Crystallography Open Database"}, "ground_state": {"method": "r²SCAN+rVV10", "program": "dft", "energy_above_hull_meV_per_atom": 0, "band_gap_eV": 1.96, "magnetic_order": "none"}, "notes_on_the_results": {"notes": ["With 2% less and more volume (steps of 0.02 in ln V), and the shape and atoms relaxed, the pressure changes by +0.34 and −0.30 GPa, which is a bulk modulus of 16.2 GPa. Each 1% of volume changes a by 0.35%, b by 0.25% and c by 0.41%.", "The r²SCAN+rVV10 gap changes by −6 meV when squeezed and by +6 meV when stretched, so dE/d ln V is 0.29 eV and dE/dP is −18.1 meV per GPa.", "The least direct gap changes by −10 meV when squeezed and by +12 meV when stretched, so its dE/d ln V is 0.55 eV and its dE/dP is −34.3 meV per GPa.", "A slope of under 1 eV in the volume is within the method's error, so even its sign is unsure.", "The remaining notes are on the crystal's structure and ground state.", "Learned potentials relaxed some other structures of this formula and put them higher, and DFT didn't calculate them, so one may still be lower."]}, "run_times": {"this_property": ["r²SCAN+rVV10 relaxation in a fixed cell, 6 runs (28 atoms, 60 k-points): from 30 s (3 steps) to 64 s (7 steps) on 16 vCPUs (AMD EPYC), summing to 4.5 min.", "r²SCAN+rVV10 single point with band energies, 3 runs (28 atoms, bands at 36 k-points): from 19 s to 21 s (both of those: 12 k-points) on 16 vCPUs (AMD EPYC), summing to 60 s.", "Together these used 87 vCPU-minutes."]}}